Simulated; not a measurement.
{"step": "IrHF5* → IrF5* + H*", "face": "Ir(111)", "about": "Part of a network of reactions for the thermal atomic layer deposition of Ir on itself. The slab was cut from the crystal at rev-vdW-DF2's lattice (a = 3.859 Å), and is 11.1 Å thick, with its lowest 67% of atoms held. In rev-vdW-DF2's tests of this slab with Cl, CO and an adatom, a finer k-mesh than the energies' moved an energy of adsorption by up to 0.02 eV (1.0%), a wider cell (where the site was the same) by 0.05 eV (2.3%), and more held layers by 0.06 eV (2.9%), where the percentages are of those energies' mean size.", "method": "Plane-wave PAW DFT in our DFT code. rev-vdW-DF2 made the structures and vibrations, from starts that learned potentials proposed, and r²SCAN+rVV10, optB88-vdW and RPBE are single points on those structures. optB88-vdW is close kin to rev-vdW-DF2, so their agreement shows little, and RPBE has no dispersion, so it binds large fragments too weakly. A star marks what is adsorbed. Each fragment is alone in its cell on a clean face, where a film that grows is crowded and rough. Energies are electronic, with no zero-point energy unless they say so. The slab is Ir96, with its lowest 64 atoms held, in a cell of 1.03 nm² by 27.5 Å, with a dipole correction. Its k-mesh is 2×2 shifted for structures and 3×3 shifted for energies, which are extrapolated from a Gaussian smearing of 0.2 eV. Each energy had a search for lower electronic states. rev-vdW-DF2's also tested for a magnet, and the other methods have spin only where it found one. Wavenumbers are with the slab held still, so by the reduced mass the stretch of a bond to one of its atoms is too low, by up to about half where that atom is much the lighter. Reactants and products are each at their lowest found, and apart, from runs that aren't among those timed here. Atoms count as bonded within 1.22 times the sum of their covalent radii plus 0.1 Å, and hollows of different stacking aren't told apart.", "search": "The learned potential PET-MAD began 18 scans and 40 guesses with the bonds half made, and refined the lowest, which it also tried at 24 other places. Another learned potential climbed from 32 copies of the lowest tops. DFT tried 2 of the lowest paths, and a lower one may exist. Moves between sites and conformers are taken to be faster than the step. One calculator jumped between all these structures, which is the likely cause of any warning on its trajectory's energy.", "known_errors": ["Against 15 barriers of small molecules on Ru, Rh, Ir and NiAl, derived from measurements (three are those of functionals that match molecular beams, one of them RPBE), the mean absolute error was 0.41 eV (46% of the mean size) in rev-vdW-DF2, 0.50 (55%) in r²SCAN+rVV10, 0.35 (39%) in optB88-vdW and 0.16 (18%) in RPBE. On average rev-vdW-DF2 put the 7 from the gas 0.56 eV (77%) too low, the 5 splittings on the surface 0.29 eV (31%) too low and the 3 recombinations 0.28 eV (22%) too high. In rev-vdW-DF2, 29 differences between them of over 0.2 eV (0.87 on average) were 58% off, and 86% had the right sign. So rev-vdW-DF2 missed our pass mark (0.2 eV and 25%, with differences under 50% off and 85% right in sign). RPBE met it. Trends between faces are barely tested. No measured case had a halogen, a precursor or a large ligand, or was on Mo or a silicide.", "In all 26 whole reactions that were checked against tabulated enthalpies (of metal halides, carbonyls and RuO₄), all four methods put the way from the gaseous precursor to the film too far uphill, by a mean 1.6 to 1.9 eV a molecule (47% to 57% of the mean size). Their spread doesn't show this error, and how it's shared among the steps is unknown.", "A random 162 steps were searched again on PET-MAD alone, about three times as hard and from another seed. In rev-vdW-DF2 its top was over 0.1 eV lower (about 14% of a typical barrier) in 24, and that much higher in 11. Only 10 of the lower ones were converged saddles that lead to the products, and those were at most 0.5 eV lower.", "As a test of the program alone, VASP made r²SCAN+rVV10 single points on the same structures for 1099 steps of smaller fragments without spin. Its barriers differed from our DFT code's by a mean 0.004 eV (0.6% of their mean size), and by at most 0.03."], "outcome": "The top is a saddle that was converged on DFT's forces, with a negative curvature along its mode. DFT relaxations from its two sides gave the structures before and after it. Those could stop at 0.05 eV/Å, so either may be a shelf and no true minimum.", "top_above_the_reactants_eV": {"rev-vdW-DF2": 0.09, "r²SCAN+rVV10": 0.07, "optB88-vdW": 0.11, "RPBE": 0.16, "range": "0.09 eV, 84% of their mean size (0.04 eV without RPBE)"}, "reaction_energy_eV": {"rev-vdW-DF2": -0.61, "r²SCAN+rVV10": -0.78, "optB88-vdW": -0.59, "RPBE": -0.29, "range": "0.49 eV, 86% of their mean size (0.19 eV without RPBE)", "signs": "agree"}, "rates": {"about": "By transition-state theory, at kT/h over the highest in free energy of the top and the two sides, with no tunnelling, diffusion or count of equivalent paths. Where two fragments meet, a constant is per site, and is to be multiplied by both coverages. The adsorbate's atoms vibrate harmonically on a rigid slab, with imaginary modes and those under 50 cm⁻¹ raised to that, which understates the entropy of what is loosely bound.", "°C": [200, 300, 400], "forward": {"rev-vdW-DF2_zero_point_change_to_the_top_eV": -0.08, "rev-vdW-DF2_prefactor_over_the_top_at_300_°C_per_s": "1.6e+13", "log10_rate_constant_per_s": {"rev-vdW-DF2": [12.9, 13.1, 13.1], "r²SCAN+rVV10": [13.0, 13.1, 13.1], "optB88-vdW": [12.8, 12.9, 13.0], "RPBE": [12.2, 12.5, 12.7], "range": [0.8, 0.6, 0.4], "range_without_RPBE": [0.2, 0.2, 0.1]}}, "backward": {"rev-vdW-DF2_zero_point_change_to_the_top_eV": -0.04, "rev-vdW-DF2_prefactor_over_the_top_at_300_°C_per_s": "1.3e+13", "log10_rate_constant_per_s": {"rev-vdW-DF2": [6.0, 7.3, 8.2], "r²SCAN+rVV10": [4.2, 5.8, 6.9], "optB88-vdW": [6.1, 7.3, 8.2], "RPBE": [8.8, 9.6, 10.1], "range": [4.6, 3.8, 3.2], "range_without_RPBE": [1.9, 1.5, 1.3]}}}, "in_rev-vdW-DF2": {"apart": {"IrHF5*": "Ir to 1 Ir; F to 1 Ir (×2); H to 1 Ir", "IrF5*": "Ir to 2 Ir; F to 1 Ir (×4)", "H*": "H to 1 Ir"}, "along_the_path": {"before": {"eV_against_the_top_on_the_structures_mesh": -0.07, "parting_Ir1–H7_Å": 1.75, "bonded": "Ir to 1 Ir; F to 1 Ir (×2); H to 1 Ir"}, "top": {"eV_against_the_top_on_the_structures_mesh": 0.0, "parting_Ir1–H7_Å": 2.07, "bonded": "Ir to 1 Ir; F to 1 Ir (×2); H to 1 Ir"}, "after": {"eV_against_the_top_on_the_structures_mesh": -0.2, "parting_Ir1–H7_Å": 2.75, "bonded": "Ir to 1 Ir; F to 1 Ir (×2); H to 3 Ir"}}, "at_the_top": {"bonds_to_the_slab_Å": {"Ir1–Ir(s)": [2.58], "F3–Ir(s)": [2.11], "F5–Ir(s)": [2.11], "H7–Ir(s)": [1.66]}, "own_bonds_Å": {"Ir1–F2": 1.91, "Ir1–F3": 2.04, "Ir1–F4": 1.91, "Ir1–F5": 2.04, "Ir1–F6": 1.91}, "bader_charge_e": -0.92, "bader_charges_e": {"Ir1": 1.78, "F2": -0.53, "F3": -0.57, "F4": -0.53, "F5": -0.57, "F6": -0.49, "H7": -0.01}, "work_function_eV": {"clean": 5.75, "with_it": 7.21}, "d_band_centre_of_the_bonded_atoms_when_clean_eV": -2.13, "moment_of_the_cell_μB": 0.82, "largest_move_of_a_slab_atom_Å": 0.12, "wavenumbers_cm-1": "518i 43 51 68 102 112 123 159 164 203 208 226 276 363 366 399 417 574 584 598 1816", "structure_Å": "Ir1 0.00 0.00 2.61; F2 1.75 0.56 3.13; F3 -0.51 1.91 2.11; F4 0.34 -1.80 3.17; F5 -1.92 -0.48 2.11; F6 -0.81 0.50 4.27; H7 1.35 -1.01 1.42; Ir(s) 0.57 -0.32 0.12; Ir(s) -0.80 2.09 0.02; Ir(s) -2.20 -0.34 0.03"}}, "run_times": ["a search for a fragment's poses with the learned potential PET-MAD (103 atoms): 939 s on 16 vCPUs (AMD EPYC).", "a search for a step's saddles with the learned potential PET-MAD (103 atoms): 855 s on 16 vCPUs (AMD EPYC).", "rev-vdW-DF2 search for a saddle and its ends in our DFT code, with the learned potential PET-MAD choosing the steps (103 atoms): 1,719 s on 16 vCPUs (AMD EPYC).", "rev-vdW-DF2 relaxation of a slab in our DFT code (96 atoms): 58 s on 16 vCPUs (AMD EPYC).", "rev-vdW-DF2 single point on a slab in our DFT code, with a search for lower electronic states, 3 runs (96 to 103 atoms): 30 to 2,269 s each on 16 vCPUs (AMD EPYC, Intel Xeon).", "r²SCAN+rVV10 single point on a slab in our DFT code, with a search for lower electronic states (96 atoms): 206 s on 16 vCPUs (AMD EPYC).", "optB88-vdW single point on a slab in our DFT code, with a search for lower electronic states (96 atoms): 52 s on 16 vCPUs (AMD EPYC).", "RPBE single point on a slab in our DFT code, with a search for lower electronic states (96 atoms): 39 s on 16 vCPUs (AMD EPYC).", "searches for saddles and their ends with a learned potential, and not DFT (103 atoms): 30 s on one shared H100.", "r²SCAN+rVV10 single point on a slab in our DFT code, with a search for lower electronic states (103 atoms): 1,580 s on 32 vCPUs (Intel Xeon).", "optB88-vdW single point on a slab in our DFT code, with a search for lower electronic states (103 atoms): 1,082 s on 32 vCPUs (Intel Xeon).", "RPBE single point on a slab in our DFT code, with a search for lower electronic states (103 atoms): 465 s on 32 vCPUs (Intel Xeon).", "rev-vdW-DF2 force constants of an adsorbate by finite differences in our DFT code, 2 runs (103 atoms): 398 to 712 s each on 16 vCPUs (AMD EPYC)."]}